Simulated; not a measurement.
{"formula": "SrLaCuSbO6", "space_group": "Pc", "property": "Mössbauer parameters", "of": {"nucleus": "121Sb"}, "method": {"name": "r²SCAN", "program": "dft", "known_error": "In our tests its isomer shifts missed 16 measured ones by 0.5 mm/s on average, and its quadrupole couplings missed 83 measured ones of various elements, three of them Sb's, by 10% in the median."}, "notes": ["The parameters are for atoms at rest. Velocities are for the γ ray of 37.13 keV. They are calculated without the U, on the structure and in the magnetic order that r²SCAN+U gave. The coupling is eQVzz, for the ground level's tabulated quadrupole moment Q of −543 mb (Stone, IAEA, INDC(NDS)-0833, 2021).", "The hyperfine field rests on the calculated magnetic order, leaves out its orbital and dipolar parts, and isn't given as a value. At Sb in Pd₂MnSb it was 15% too large (Phys. Rev. C 13, OSTI 7362589).", "The isomer shift is against InSb, from the density at the nucleus by a straight line that is fitted to the measured shifts of 16 sites. In our tests that line put InSb itself at +0.47 mm/s, and not at zero. How well it ranks similar crystals hasn't been tested.", "Spin–orbit coupling is left out, which can move the gradients at and beside Sb. In our tests it moved some heavy elements' by next to nothing, and Bi's in Bi₂Se₃ by over half.", "The gradients are those of the magnetic state, whose order, uneven filling of the orbitals or slight distortion can give a site a gradient or an asymmetry that the structure's symmetry forbids.", "The remaining notes are on the crystal's structure and ground state.", "In our tests on ten oxides and oxychlorides of divalent Cu, the gap in r²SCAN with a U missed measured ones by 0.4 eV on average, and was from 1.0 too narrow to 0.4 too wide.", "r²SCAN+U can choose the wrong magnetic order, or give one to a crystal that really has none."], "caution": "The crystal's structure or ground state is in some doubt; see the notes after the results.", "structure": {"cell": {"a": 5.497, "b": 5.517, "c": 10.058, "beta": 122.47}, "sites": [["Sr", "2a", 0, 0.2229, 0], ["La", "2a", 0.4663, 0.2826, 0.4955], ["Cu", "2a", 0.2385, 0.2482, 0.7496], ["Sb", "2a", 0.7353, 0.2496, 0.2481], ["O", "2a", 0.0042, 0.4734, 0.7938], ["O", "2a", 0.0658, 0.0365, 0.2917], ["O", "2a", 0.4173, 0.4731, 0.2084], ["O", "2a", 0.4795, 0.0371, 0.7025], ["O", "2a", 0.5774, 0.268, 0.0216], ["O", "2a", 0.8768, 0.2387, 0.4739]], "relaxed_in": "r²SCAN+U (U = 3 eV on Cu)", "starting_structure": "a calculated one from the Materials Project"}, "values": {"sites": {"Sb": {"isomer_shift_mm_per_s": 7.76, "quadrupole_coupling_mm_per_s": 3.62, "Vzz_1e21_V_per_m2": -8.26, "asymmetry": 0.19, "Vzz_axis": "towards a neighbouring O", "contact_hyperfine_field_T": null}}}, "ground_state": {"method": "r²SCAN+U", "program": "dft", "energy_above_hull_meV_per_atom": 22, "magnetic_order": "antiferromagnetic"}, "notes_on_the_results": {"notes": ["At Sb the calculation gives a contact hyperfine field of size 3.7 to 3.9 T.", "By Löwdin's projections, Sb's valence shell holds 0.95 s and 1.81 p electrons, of which the p orbital along the axis of Vzz holds 0.61 electrons, and the two across it 0.60 each on average. These counts move charge from anions to cations, so they compare only between sites with like neighbours, and to about 0.03 electron. In our tests an imbalance of under 0.2 electron followed the gradient poorly. In a few test crystals an s electron was worth about −19 mm/s of shift, and a p electron +1.", "The remaining notes are on the crystal's structure and ground state.", "The electrons with a U may settle in several states, and this is the lowest that a search found in this cell."]}, "run_times": {"this_property": ["r²SCAN single point, 3 runs (40 atoms, spin-polarised): from 86 s (24 k-points) to 4.8 min (96 k-points) on 16 vCPUs (AMD EPYC), summing to 10 min.", "r²SCAN single point with electric field gradients (40 atoms, 96 k-points, spin-polarised): 3.6 min on 16 vCPUs (AMD EPYC).", "Together these used 3.6 vCPU-hours."]}}